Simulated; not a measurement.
{"formula": "TlPO4", "space_group": "Cmcm", "property": "electronic permittivity and Born charges", "method": {"name": "HSE06 perturbation theory, with the ions held, on the structure from r²SCAN", "program": "dft", "known_error": "In our tests of HSE06 on 19 crystals without moments, the electronic permittivity was typically 2% from the measured one, and at worst 35% too low."}, "notes": ["The indices and the reflectance, at normal incidence, hold well below the gap and above the vibrations, and the polarisability is by Clausius and Mossotti's relation. A single permittivity is a mean over directions, and the single index and the reflectance follow from the mean electronic permittivity. The principal indices are listed lowest first, and the birefringence is their spread.", "Tensors have x along a and y in the plane of a and b, and a Born tensor is that of the atom at its site's listed position, with a row for each direction of the field. An element's sites are numbered in the structure's order.", "The structure's stability wasn't tested in HSE06.", "The values leave out spin–orbit coupling.", "The remaining notes are on the crystal's structure and ground state.", "The gap in r²SCAN is typically 20 to 30% too narrow, by our tests."], "caution": "Some of these results are doubtful; see the notes after them.", "values": {"electronic_permittivity": 3.4, "refractive_index": 1.84, "principal_refractive_indices": [1.804, 1.858, 1.869], "birefringence": 0.065, "reflectance_below_the_gap": 0.088, "electronic_polarisability_Å3_per_formula_unit": 8.36, "electronic_permittivity_tensor": [[3.25, 0, 0], [0, 3.49, 0], [0, 0, 3.45]], "born_charges_e": [{"site": "Tl", "mean": 3.69, "tensor": [[3.3, 0, 0], [0, 3.69, -0.44], [0, 0.43, 4.06]]}, {"site": "P", "mean": 4.0, "tensor": [[4.56, 0, 0], [0, 4.08, 0], [0, 0, 3.38]]}, {"site": "O1", "mean": -1.78, "tensor": [[-1.12, 0, 0], [0, -2.26, -1.02], [0, -0.76, -1.95]]}, {"site": "O2", "mean": -2.07, "tensor": [[-2.81, -0.95, 0], [-1.06, -1.63, 0], [0, 0, -1.77]]}]}, "structure": {"cell": {"a": 5.441, "b": 8.097, "c": 7.151}, "sites": [["Tl", "4a", 0, 0, 0], ["P", "4c", 0, 0.3546, 0.25], ["O", "8f", 0, 0.2577, 0.0673], ["O", "8g", 0.2335, 0.467, 0.25]], "relaxed_in": "r²SCAN", "starting_structure": "a measured one from the Crystallography Open Database"}, "ground_state": {"method": "r²SCAN", "program": "dft", "energy_above_hull_meV_per_atom": 0, "magnetic_order": "none"}, "notes_on_the_results": {"notes": ["Where the gap without exact exchange is narrow or closed, as it is here, HSE06's electronic permittivity can be far off."]}, "run_times": {"this_property": ["HSE06 single point (12 atoms, 32 k-points): 9 s on 16 vCPUs (AMD EPYC).", "HSE06 DFPT permittivity and Born charges with their ground state (12 atoms, 32 k-points, further k-points of its own for the field's response): 37 s on 16 vCPUs (AMD EPYC).", "Together these used 12 vCPU-minutes."]}}